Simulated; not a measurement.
{"formula": "CaBiO3", "space_group": "R3", "property": "phonon spectrum", "method": {"name": "harmonic phonons by finite displacements in r²SCAN", "program": "The DFT code for the forces and phonopy 4.13 for the dynamical matrices, with our own scripts for the force constants, their interpolation and the sums", "known_error": "In our tests of r²SCAN on insulators without moments, the highest optical frequency at Γ, without any longitudinal shift, was typically 1.3% from the measured one (91 crystals) and the entropy at 298 K 1.2% (62), with nine in ten within about 6 and 4%, but one soft polar mode was 30% too low. Those tests had phonopy's usual interpolation, and not this one, which hasn't been tested against measurement. It's least sure for the softest sound waves, which it can make too stiff or too soft, and so for the displacements, above all in layers, chains or molecules."}, "notes": ["The force constants are from frozen waves at 4 distinct wavevectors, on a superlattice that is at least 11 Å across.", "The LO–TO splitting is from Born charges and ε∞ found by perturbation theory with r²SCAN.", "The optical frequencies at Γ are without the shift of the longitudinal modes.", "The sums over the modes are given whether or not the crystal survives to each temperature, and leave out anharmonicity and thermal expansion.", "An instability between the calculated wavevectors could be missed, as could a weak one to a uniform strain.", "The Debye temperature is that of a Debye spectrum with the same mean frequency, and can lie far from the usual one, which rests on the sound waves.", "Wavevectors q are in the reciprocal axes of the conventional cell.", "The vibrations are calculated without spin–orbit coupling, which can shift them with such heavy atoms.", "The remaining notes are on the crystal's structure and ground state.", "The gap in r²SCAN is typically 20 to 30% too narrow, by our tests."], "structure": {"cell": {"a": 5.881, "c": 14.836}, "sites": [["Ca", "3a", 0, 0, 0], ["Ca", "3a", 0, 0, 0.2218], ["Bi", "3a", 0, 0, 0.5028], ["Bi", "3a", 0, 0, 0.7159], ["O", "9b", 0.0677, 0.3403, 0.7813], ["O", "9b", 0.0711, 0.6801, 0.2821]], "relaxed_in": "r²SCAN", "starting_structure": "a calculated one from the Open Quantum Materials Database"}, "values": {"has_imaginary_modes": false, "highest_frequency_cm-1": 604, "optical_frequencies_at_gamma_cm-1": [96, 96, 142, 176, 214, 214, 228, 228, 236, 251, 251, 256, 270, 277, 277, 295, 307, 307, 394, 394, 436, 458, 458, 516, 516, 525, 591], "highest_longitudinal_frequency_at_gamma_cm-1": 604, "frequencies_at_zone_boundary_cm-1": {"q = (1/2, 0, 1/2)": [62, 63, 69, 94, 113, 121, 156, 171, 198, 207, 218, 232, 243, 245, 257, 264, 281, 293, 326, 333, 359, 395, 421, 452, 461, 477, 514, 541, 576, 596], "q = (0, 1/2, 1)": [62, 70, 77, 86, 109, 125, 150, 164, 171, 192, 211, 227, 238, 258, 262, 270, 278, 296, 321, 346, 362, 398, 430, 457, 470, 492, 516, 530, 572, 587], "q = (0, 0, 3/2)": [62, 62, 80, 98, 98, 129, 168, 181, 181, 223, 226, 226, 245, 245, 250, 267, 267, 296, 334, 334, 393, 397, 397, 464, 464, 504, 512, 512, 572, 600]}, "dispersion_cm-1": {"(ζ, 0, 0)": {"ζ = 0": [0, 0, 0, 96, 110, 142, 176, 214, 216, 228, 233, 236, 251, 256, 256, 270, 277, 291, 295, 307, 361, 394, 436, 444, 458, 464, 516, 525, 591, 594], "ζ = 3/4*": [56, 63, 73, 97, 102, 131, 164, 181, 195, 207, 219, 226, 244, 251, 262, 263, 279, 291, 329, 337, 359, 393, 427, 459, 467, 476, 516, 530, 571, 596], "ζ = 3/2": [62, 70, 77, 86, 109, 125, 150, 164, 171, 192, 211, 227, 238, 258, 262, 270, 278, 296, 321, 346, 362, 398, 430, 457, 470, 492, 516, 530, 572, 587]}, "(ζ, ζ, 0)": {"ζ = 0": [0, 0, 0, 96, 110, 142, 176, 214, 216, 228, 233, 236, 251, 256, 256, 270, 277, 291, 295, 307, 361, 394, 436, 444, 458, 464, 516, 525, 591, 594], "ζ = 1/3*": [62, 70, 75, 98, 113, 124, 136, 159, 192, 210, 218, 224, 243, 256, 259, 274, 279, 289, 321, 345, 360, 391, 424, 443, 476, 483, 515, 544, 570, 588], "ζ = 1/2": [62, 70, 77, 86, 109, 125, 150, 164, 171, 192, 211, 227, 238, 258, 262, 270, 278, 296, 321, 346, 362, 398, 430, 457, 470, 492, 516, 530, 572, 587]}, "(0, 0, ζ)": {"ζ = 0": [0, 0, 0, 96, 96, 146, 179, 214, 214, 228, 228, 251, 251, 256, 264, 277, 277, 285, 307, 307, 374, 394, 394, 458, 458, 497, 516, 516, 568, 604], "ζ = 3/4*": [42, 44, 64, 93, 98, 138, 171, 196, 208, 214, 231, 235, 248, 257, 262, 266, 272, 291, 316, 326, 384, 386, 404, 461, 461, 500, 509, 519, 570, 603], "ζ = 3/2": [62, 62, 80, 98, 98, 129, 168, 181, 181, 223, 226, 226, 245, 245, 250, 267, 267, 296, 334, 334, 393, 397, 397, 464, 464, 504, 512, 512, 572, 600]}}, "density_of_states": {"bin_width_cm-1": 40, "percent_of_modes": [1, 9, 7, 6, 7, 11, 15, 6, 8, 4, 3, 8, 5, 3, 7, 0]}, "mean_frequency_cm-1": 292, "mean_frequency_by_element_cm-1": {"Ca": 225, "Bi": 127, "O": 369}, "debye_temperature_of_the_mean_frequency_K": 559, "widest_gap_cm-1": 24, "branch_groups": [{"branches": 28, "range_cm-1": [0, 544], "kinetic_energy_percent": {"O": 57, "Ca": 21, "Bi": 21}}, {"branches": 2, "range_cm-1": [568, 604], "kinetic_energy_percent": {"O": 95}}], "zero_point_energy_meV_per_atom": 54.2, "vibrational_free_energy_meV_per_atom": {"50 K": 54, "100 K": 52, "200 K": 40, "298 K": 20, "600 K": -80, "1000 K": -270}, "vibrational_entropy_J_per_K_mol_atoms": {"50 K": 2.0, "100 K": 6.5, "200 K": 15.8, "298 K": 23.4, "600 K": 39.1, "1000 K": 51.4}, "isochoric_heat_capacity_J_per_K_mol_atoms": {"50 K": 3.8, "100 K": 9.5, "200 K": 17.2, "298 K": 20.7, "600 K": 23.7, "1000 K": 24.5}, "isochoric_specific_heat_at_298_K_J_per_g_K": 0.348, "mean_on_site_force_constant_N_per_m": {"Ca": 133, "Bi": 315, "O": 146}, "rms_displacement_along_one_axis_at_298_K_Å": {"Ca": 0.083, "Bi": 0.075, "O": 0.093}, "rms_displacement_along_one_axis_at_0_K_Å": {"Ca": 0.047, "Bi": 0.03, "O": 0.06}, "rms_displacement_by_axis_at_298_K_Å": {"Ca": {"c": 0.09, "perpendicular to c": 0.08}, "Bi": {"c": 0.071, "perpendicular to c": 0.077}, "O": {"c": 0.097, "perpendicular to c": 0.091}}}, "ground_state": {"method": "r²SCAN", "program": "dft", "energy_above_hull_meV_per_atom": 0, "magnetic_order": "none"}, "notes_on_the_results": {"notes": ["For the interpolation, each force constant, apart from the dipoles' part, which is summed by Ewald's method, is shared among its pair's periodic images, with weights that fall as the seventh power of their distance, and the shares are then adjusted to meet Born and Huang's conditions of rotational invariance and zero stress. That leaves the modes at the superlattice's own wavevectors as they were calculated.", "The zone's boundary is listed only where a wave doubles the cell. The softest mode there has 80% of its kinetic energy on Bi and 14% on O, and moves the atoms mostly perpendicular to c.", "The dispersion's lines are in the reciprocal axes of the conventional cell, and run from Γ up to the wave that doubles the primitive cell. A point with * is interpolated, which is least sure for the lowest branches, and can make a real mode imaginary, or an imaginary one real. At ζ = 0 the longitudinal modes have their shift for that direction."]}, "run_times": {"this_property": ["r²SCAN single point, 21 runs (10 atoms, 6×6×6 k-mesh): 27 to 42 s each on 4 vCPUs (AMD EPYC), summing to 13 min.", "r²SCAN single point, 72 runs (20 atoms, 108 k-points): 12 to 33 s each on 16 vCPUs (AMD EPYC), summing to 24 min.", "r²SCAN DFPT permittivity and Born charges with their ground state (10 atoms, 100 k-points, further k-points of its own for the field's response): 15 s on 16 vCPUs (AMD EPYC).", "phonopy, phonon spectrum and thermal properties from given force constants (10 atoms): 5 s on 4 vCPUs (AMD EPYC).", "phonopy, phonon spectrum and thermal properties from given force constants (10 atoms): 35 s on 1 vCPU (Intel Xeon).", "phonopy, phonon density of states from given force constants (10 atoms): 16 s on 1 vCPU (Intel Xeon).", "phonopy, phonon dispersion from given force constants (10 atoms): 1 s on 1 vCPU (Intel Xeon).", "Together these used 7.3 vCPU-hours."]}}